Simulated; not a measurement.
{"formula": "CrPt4CuGa2", "space_group": "P4/mmm", "property": "relaxed structure and formation energy", "method": {"name": "r²SCAN", "program": "our DFT code", "known_error": "On magnetic metals in our tests, it missed measured formation enthalpies by 0.08 eV per atom and volumes by 2% on average. Its competing phases and elements may have used any of our builds. Put on one zero, their energies agreed within 0.13 meV per atom in nine of ten, but about one magnetic run in fifty ended in another state."}, "notes": ["A learned potential took the relaxation's first steps, and DFT finished it. No distortion of lower symmetry was looked for, except any that an order of spins or orbitals brings, so the crystal may be unstable against one.", "The values with spin–orbit coupling rest on a further run, with no atom moved and the spins started along c. All the others leave it out. In our tests on six compounds, our DFT code and VASP differed by 0.01 eV per atom on average in the coupling's effect on the formation energy.", "The hull is built from a list of measured and predicted phases of these elements, in the same method. Most of those were relaxed by a learned potential and then loosely by DFT, which in a few left the potential's cell as it was.", "In our tests the cohesive energies of 22 transition metals missed by 0.4 eV per atom on average, and a compound carries its elements' errors in proportion.", "The states at the Fermi level are averaged over about 0.1 eV.", "A label such as Ga1 counts that element's sites, in the structure's order.", "Our list of phases has no other structure of this formula, so none was compared.", "r²SCAN puts the magnetic metals Cr, Fe and Co too low in energy beside many of their compounds, so one that has been made can seem unstable, most of all where that element is among its competing phases. In our tests, the formation energies of CoSb, Co₂P, Zr₂Co, HfCo₂, FeGe, FeSi and Cr₃Si lay about 0.1 to 0.2 eV per atom above measured ones, but those of Pt's alloys with Cr or Fe (CrPt₃, FePt, FePt₃ and Fe₃Pt) lay about as far below.", "r²SCAN can give a metal moments that are too large, or that the real one lacks, and can choose the wrong order."], "caution": "Some of these results are doubtful; see the notes after them.", "values": {"formation_energy_eV_per_atom": -0.523, "energy_above_hull_meV_per_atom": 33, "cohesive_energy_eV_per_atom": 5.0, "band_gap_eV": 0.0, "states_at_fermi_level_per_eV_per_atom": 0.43, "unenhanced_sommerfeld_coefficient_mJ_per_K2_per_mol_of_atoms": 1.01, "density_g_per_cm3": 15.02, "volume_Å3_per_atom": 14.31, "magnetic_order": "antiferromagnetic", "kind_of_order_is_decided_in_this_method": true, "net_moment_μB_per_formula_unit": 0.0, "formation_energy_with_spin_orbit_eV_per_atom": -0.496, "band_gap_with_spin_orbit_eV": 0.0, "states_at_fermi_level_with_spin_orbit_per_eV_per_atom": 0.45, "dimensions_of_bonding": 3, "is_polar": false, "nearest_neighbours_Å": {"Pt–Cu": 2.67, "Pt–Ga": 2.67, "Cr–Pt": 2.7}, "neighbours": {"Cr": "8 Pt at 2.70 Å and 4 Ga at 2.82 Å [cuboctahedron]", "Pt": "2 Cu at 2.67 Å, 4 Ga (2 at 2.67 and 2 at 2.70 Å), 2 Cr at 2.70 Å and 4 Pt at 2.82 Å [cuboctahedron]", "Cu": "8 Pt at 2.67 Å and 4 Ga at 2.82 Å [cuboctahedron]", "Ga1": "8 Pt at 2.67 Å and 4 Cu at 2.82 Å [cuboctahedron]", "Ga2": "8 Pt at 2.70 Å and 4 Cr at 2.82 Å [cuboctahedron]"}, "shortest_distances_of_other_pairs_Å": {"Cr–Cr": 3.99, "Cu–Cu": 3.99, "Ga–Ga": 3.99}, "lowest_mixture_of_other_formulas": [{"formula": "Pt2CuGa", "space_group": "I4/mmm", "share_of_atoms": 0.5, "formation_energy_eV_per_atom": -0.521, "structure_is_from": "OQMD"}, {"formula": "CrPt", "space_group": "P4/mmm", "share_of_atoms": 0.25, "formation_energy_eV_per_atom": -0.477, "structure_is_from": "the Materials Project"}, {"formula": "PtGa", "space_group": "P6_3/mmc", "share_of_atoms": 0.25, "formation_energy_eV_per_atom": -0.708, "structure_is_from": "Alexandria"}], "energy_above_that_mixture_meV_per_atom": 33}, "structure": {"cell": {"a": 3.99, "c": 7.19}, "sites": [["Cr", "1a", 0, 0, 0], ["Pt", "4i", 0, 0.5, 0.2534], ["Cu", "1d", 0.5, 0.5, 0.5], ["Ga", "1b", 0, 0, 0.5], ["Ga", "1c", 0.5, 0.5, 0]], "relaxed_in": "r²SCAN", "before_relaxation": {"source": "a calculated one from the Open Quantum Materials Database", "space_group": "P4/mmm", "cell": {"a": 4.038, "c": 7.182}, "sites": [["Cr", "1a", 0, 0, 0], ["Pt", "4i", 0, 0.5, 0.2515], ["Cu", "1d", 0.5, 0.5, 0.5], ["Ga", "1b", 0, 0, 0.5], ["Ga", "1c", 0.5, 0.5, 0]]}}, "notes_on_the_results": {"notes": ["The formation energy is relative to antiferromagnetic bcc Cr, fcc Pt, fcc Cu and α-Ga.", "In its magnetic order, a distortion strains the crystal by up to 0.2%, which is averaged out in the structure that is given."]}, "run_times": {"relaxation_and_ground_state": ["The learned potential PET-OMat, first guess at the structure, which DFT may not use (8 atoms): 13 s on 4 vCPUs (AMD EPYC).", "Our DFT code, r²SCAN single point, 9 runs (spin-polarised): from 11 s (8 atoms, 72 k-points) to 27 s (8 atoms, 720 k-points) on 4 vCPUs (AMD EPYC), summing to 3.0 min.", "Our DFT code, r²SCAN single point, 4 runs (16 atoms, spin-polarised): from 15 s (192 k-points, light settings) to 28 s (400 k-points) on 16 vCPUs (AMD EPYC), summing to 74 s.", "Our DFT code, r²SCAN relaxation, 2 runs (spin-polarised): 13 s (8 atoms, 384 k-points, 6 steps) and 14 s (16 atoms, 168 k-points, 5 steps) on 16 vCPUs (AMD EPYC).", "Our DFT code, r²SCAN single point with band energies (16 atoms, 400 k-points, bands at 164 k-points, spin-polarised): 43 s on 16 vCPUs (AMD EPYC).", "Our DFT code, r²SCAN single point with density of states (16 atoms, 80 k-points, 640-point k-mesh for the density of states, spin-polarised): 25 s on 16 vCPUs (AMD EPYC).", "Our DFT code, r²SCAN+SOC single point with density of states (16 atoms, 80 k-points, 640-point k-mesh for the density of states): 84 s on 16 vCPUs (AMD EPYC).", "Together these used 80 vCPU-minutes."]}}